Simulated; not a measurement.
{"formula": "ZnFe2(PO4)2", "space_group": "C2/c", "property": "Bader charges", "method": {"name": "r²SCAN+U (U = 2.5 eV on Fe), with Bader's analysis of the density", "program": "our DFT code", "known_error": "In our tests on over 100 crystals, our DFT code's and VASP's mean charges of an element differed by 0.01 e in the median, and by about 0.3 e at most, in perchlorates, where our DFT code's match a calculation with all the electrons."}, "notes": ["Sites are numbered by element in the order of the structure's list, and are given only where an element's atoms differ by 0.05 e or more.", "A Bader charge is not an oxidation state: in a salt it's usually smaller, and in an alloy it also counts how the atoms share the space.", "Our own script averages the atoms' charges, and gives any maximum of the density on a bond between two like atoms of a non-metal or metalloid to those atoms.", "The remaining notes are on the crystal's structure and ground state.", "In our tests on oxides, the gap in r²SCAN with a U missed measured ones by 0.5 eV on average, and was about as often too wide as too narrow.", "r²SCAN+U can choose the wrong magnetic order, or give one to a crystal that really has none."], "values": {"mean_charges_e": {"Zn": 1.45, "Fe": 1.52, "P": 3.87, "O": -1.53}, "charges_of_unlike_sites_e": {"O1": -1.54, "O2": -1.54, "O3": -1.53, "O4": -1.56, "O5": -1.52, "O6": -1.52, "O7": -1.5, "O8": -1.53}, "mean_basin_volumes_Å3": {"Zn": 9.7, "Fe": 10.4, "P": 2.7, "O": 13.8}}, "structure": {"cell": {"a": 16.097, "b": 4.821, "c": 17.032, "beta": 117.88}, "sites": [["Zn", "8f", 0.2383, 0.0714, 0.1621], ["Fe", "4a", 0, 0, 0], ["Fe", "4e", 0, 0.6913, 0.25], ["Fe", "8f", 0.1245, 0.4447, 0.9609], ["P", "8f", 0.1008, 0.4753, 0.6345], ["P", "8f", 0.1604, 0.0566, 0.3811], ["O", "8f", 0.0126, 0.4806, 0.6485], ["O", "8f", 0.0748, 0.3409, 0.0519], ["O", "8f", 0.1062, 0.0504, 0.7864], ["O", "8f", 0.1098, 0.0071, 0.4378], ["O", "8f", 0.1199, 0.1792, 0.6129], ["O", "8f", 0.1784, 0.3746, 0.3821], ["O", "8f", 0.1883, 0.403, 0.2133], ["O", "8f", 0.2444, 0.3996, 0.077]], "relaxed_in": "r²SCAN+U (U = 2.5 eV on Fe)", "starting_structure": "a calculated one from the Materials Project"}, "ground_state": {"method": "r²SCAN+U", "program": "our DFT code", "energy_above_hull_meV_per_atom": 37, "magnetic_order": "antiferromagnetic"}, "notes_on_the_results": {"notes": ["The remaining notes are on the crystal's structure and ground state.", "The crystal's relaxation began in space group C2 with 52 atoms in the primitive cell, and ended within 0.03 Å of the higher symmetry of space group C2/c."]}, "run_times": {"this_property": ["Our DFT code, r²SCAN+U single point with Bader charges (104 atoms, 50 k-points, spin-polarised): 21 min on 32 vCPUs (AMD EPYC)."]}}